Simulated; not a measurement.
{"formula": "V2WAl", "space_group": "P4/mmm", "property": "Bader charges", "method": {"name": "r²SCAN, with Bader's analysis of the density", "program": "our DFT code", "known_error": "In our tests on over 100 crystals, our DFT code's and VASP's mean charges of an element differed by 0.01 e in the median, and by about 0.3 e at most, in perchlorates, where our DFT code's match a calculation with all the electrons."}, "notes": ["A Bader charge is not an oxidation state: in a salt it's usually smaller, and in an alloy it also counts how the atoms share the space.", "Our own script averages the atoms' charges, and gives any maximum of the density on a bond between two like atoms of a non-metal or metalloid to those atoms.", "Electrons between the atoms, as in an electride, count as an atom's unless the density has a maximum there.", "The values leave out spin–orbit coupling.", "The remaining notes are on the crystal's structure and ground state.", "r²SCAN can give a metal moments that are too large, or that the real one lacks, and can choose the wrong order."], "values": {"mean_charges_e": {"V": 0.51, "W": -1.09, "Al": 0.07}, "mean_basin_volumes_Å3": {"V": 12.0, "W": 20.4, "Al": 14.0}}, "structure": {"cell": {"a": 3.148, "c": 5.883}, "sites": [["V", "2g", 0, 0, 0.2432], ["W", "1c", 0.5, 0.5, 0], ["Al", "1d", 0.5, 0.5, 0.5]], "relaxed_in": "r²SCAN", "starting_structure": "a calculated one from the Alexandria database"}, "ground_state": {"method": "r²SCAN", "program": "our DFT code", "energy_above_hull_meV_per_atom": 59, "magnetic_order": "antiferromagnetic"}, "run_times": {"this_property": ["Our DFT code, r²SCAN single point with Bader charges (4 atoms, 3,584 k-points, spin-polarised): 1.7 min on 4 vCPUs (AMD EPYC)."]}}